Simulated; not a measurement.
{"formula": "Cs2PaI4Br2", "space_group": "C2/m", "property": "electric field gradients and quadrupole couplings", "method": {"name": "r²SCAN+rVV10", "program": "dft", "known_error": "In our tests on 74 crystals, none a known magnet or with a U, 83 quadrupole couplings lay typically 10% from the measured ones, but small ones can be far off, and in four salts with nearly degenerate d orbitals Fe's Mössbauer splittings were mostly 1.6 to 3 times too large."}, "notes": ["The gradients are for atoms at rest. Vzz is the tensor's principal value of largest size. A coupling is the size of eQVzz/h, for the isotope's tabulated quadrupole moment Q (Stone, IAEA, INDC(NDS)-0833, 2021).", "Spin–orbit coupling is left out, which can move the gradients at and beside Pa and I. In our tests it moved some heavy elements' by next to nothing, and Bi's in Bi₂Se₃ by over half.", "The gradients are those of the magnetic state, whose order, uneven filling of the orbitals or slight distortion can give a site a gradient or an asymmetry that the structure's symmetry forbids. Where it makes a site's atoms differ, the largest is given. An NQR line leaves out the hyperfine field of that order, which would split it.", "The remaining notes are on the crystal's structure and ground state.", "Few compounds of Pa have been made, so a missing competing phase is likelier than usual.", "A partly filled 5f shell has several states in r²SCAN, and a calculation can end in one that is up to 0.1 eV per atom above the lowest, with another gap and another ranking of the magnetic orders.", "r²SCAN puts the filled 5f levels of protactinium too high and the empty ones too low, so the real gap may be much wider than r²SCAN's, as it was by 1.5 to 2 eV in our tests of three dioxides.", "With spin–orbit coupling a gap in r²SCAN+rVV10 is usually too narrow, so it needn't be nearer the real one than the gap without.", "r²SCAN+rVV10 can choose the wrong magnetic order, or give one to a crystal that really has none."], "caution": "The crystal's structure or ground state is in some doubt; see the notes after the results.", "values": {"sites": {"Cs": {"Vzz_1e21_V_per_m2": -1.41, "asymmetry": 0.2, "isotope": "133Cs", "quadrupole_coupling_size_MHz": 0.117, "highest_NQR_line_MHz": 0.025}, "Pa": {"Vzz_1e21_V_per_m2": null}, "I": {"Vzz_1e21_V_per_m2": 11.7, "asymmetry": 0.53, "isotope": "127I", "quadrupole_coupling_size_MHz": 195, "highest_NQR_line_MHz": 55.7}, "Br": {"Vzz_1e21_V_per_m2": 6.48, "asymmetry": 0.74, "Vzz_axis": "towards a neighbouring Pa", "isotope": "79Br", "quadrupole_coupling_size_MHz": 48.4, "highest_NQR_line_MHz": 26.3}}}, "structure": {"cell": {"a": 13.787, "b": 8.392, "c": 6.752, "beta": 95.22}, "sites": [["Cs", "4i", 0.3396, 0, 0.7258], ["Pa", "2a", 0, 0, 0], ["I", "8j", 0.0985, 0.2575, 0.7729], ["Br", "4i", 0.1578, 0, 0.2832]], "relaxed_in": "r²SCAN+rVV10", "starting_structure": "a calculated one from the Alexandria database"}, "ground_state": {"method": "r²SCAN+rVV10", "program": "dft", "energy_above_hull_meV_per_atom": 9, "magnetic_order": "antiferromagnetic", "kind_of_order_is_decided_in_this_method": false}, "notes_on_the_results": {"notes": ["In 10²¹ V/m², Vzz comes out as −18.0 (asymmetry 0.03) at Pa. That isn't given as a value, since the f shell may be partly filled, and this calculation can't be relied on for which of its orbitals are filled.", "By Löwdin's projections, Br's p orbital along the axis of Vzz holds 1.70 electrons, and the two across it 1.80 each on average. These counts move charge from anions to cations, so they compare only between sites with like neighbours, and to about 0.03 electron. In our tests an imbalance of under 0.2 electron followed the gradient poorly.", "The remaining notes are on the crystal's structure and ground state.", "The ground state's moments on protactinium are the spins alone, without the orbital moments that spin–orbit coupling brings. The real moments on protactinium, and their order, may be quite different, or they may vanish.", "The magnetic order is undecided, since the lowest states are too close to rank with confidence.", "The gap depends on the order: in r²SCAN+rVV10 and on the same k-points, another state, with a net moment of 1.0 μB per formula unit, has a gap that is 0.06 eV narrower."]}, "run_times": {"this_property": ["r²SCAN+rVV10 single point with electric field gradients (18 atoms, 64 k-points, spin-polarised): 70 s on 16 vCPUs (Intel Xeon).", "r²SCAN+rVV10 single point (18 atoms, 64 k-points, spin-polarised): 65 s on 16 vCPUs (AMD EPYC).", "Together these used 36 vCPU-minutes."]}}